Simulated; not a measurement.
{"formula": "CuIn3P2S2", "space_group": "P-4m2", "property": "shifts of the vibrations at Γ with pressure", "method": {"name": "harmonic modes at Γ, from force constants by perturbation theory in r²SCAN, in cells with 1% less and more volume, with the shape and atoms relaxed", "program": "The DFT code, with our own scripts for the modes and their slopes", "known_error": "In our tests on 14 insulators without moments, half of 62 measured slopes, all under 10 cm⁻¹ per GPa, were met within 0.4, and nine in ten within 1.1."}, "notes": ["A Grüneisen parameter is −d ln ν/d ln V, and a slope is that times the frequency over the bulk modulus, both at zero pressure and 0 K.", "In our tests, two codes' Grüneisen parameters differed by up to 0.15 for lines above 170 cm⁻¹, and mostly by up to 0.4 for those from 90 to 150, and none under 90 was compared. For a line near 90 cm⁻¹ that pressure softens fast, they were −5.9 and −4.4.", "Polar modes are taken at their transverse frequencies.", "The remaining notes are on the crystal's structure and ground state.", "r²SCAN puts Cu's and Ag's filled d levels too high, so such a compound's gap is typically 0.6 to 1.1 eV too narrow, and can close."], "values": {"highest_mode_slope_cm-1_per_GPa": 5.6, "highest_mode_gruneisen_parameter": 1.15, "least_gruneisen_parameter_of_modes_from_50_cm-1": -1.1, "modes": [{"frequency_cm-1": 55, "symmetry": "E", "allowed_in": "Raman and infrared", "gruneisen_parameter": -1.1, "slope_cm-1_per_GPa": -0.9, "kinetic_energy_and_motion": "In 59%, Cu 24%"}, {"frequency_cm-1": 60, "symmetry": "E", "allowed_in": "Raman and infrared", "gruneisen_parameter": -0.6, "slope_cm-1_per_GPa": -0.5, "kinetic_energy_and_motion": "In 61%, Cu 23%"}, {"frequency_cm-1": 68, "symmetry": "E", "allowed_in": "Raman and infrared", "gruneisen_parameter": -0.8, "slope_cm-1_per_GPa": -0.8, "kinetic_energy_and_motion": "In 66%, Cu 22%"}, {"frequency_cm-1": 104, "symmetry": "B2", "allowed_in": "Raman and infrared", "gruneisen_parameter": 2.1, "slope_cm-1_per_GPa": 3.1, "kinetic_energy_and_motion": "Cu 79%, In 16%"}, {"frequency_cm-1": 116, "symmetry": "A1", "allowed_in": "Raman", "gruneisen_parameter": 1.4, "slope_cm-1_per_GPa": 2.3, "kinetic_energy_and_motion": "In 82%"}, {"frequency_cm-1": 157, "symmetry": "B2", "allowed_in": "Raman and infrared", "gruneisen_parameter": 1.3, "slope_cm-1_per_GPa": 3.0, "kinetic_energy_and_motion": "In 79%"}, {"frequency_cm-1": 215, "symmetry": "E", "allowed_in": "Raman and infrared", "gruneisen_parameter": 3.35, "slope_cm-1_per_GPa": 10.3, "kinetic_energy_and_motion": "S 78%, Cu 19%; stretches Cu–S"}, {"frequency_cm-1": 261, "symmetry": "B2", "allowed_in": "Raman and infrared", "gruneisen_parameter": 1.43, "slope_cm-1_per_GPa": 5.3, "kinetic_energy_and_motion": "S 73%, In 25%"}, {"frequency_cm-1": 286, "symmetry": "E", "allowed_in": "Raman and infrared", "gruneisen_parameter": 1.7, "slope_cm-1_per_GPa": 6.9, "kinetic_energy_and_motion": "S 72%, In 15%"}, {"frequency_cm-1": 305, "symmetry": "A1", "allowed_in": "Raman", "gruneisen_parameter": 1.36, "slope_cm-1_per_GPa": 5.9, "kinetic_energy_and_motion": "S 85%"}, {"frequency_cm-1": 313, "symmetry": "E", "allowed_in": "Raman and infrared", "gruneisen_parameter": 1.22, "slope_cm-1_per_GPa": 5.4, "kinetic_energy_and_motion": "P 74%, In 16%"}, {"frequency_cm-1": 319, "symmetry": "E", "allowed_in": "Raman and infrared", "gruneisen_parameter": 1.29, "slope_cm-1_per_GPa": 5.9, "kinetic_energy_and_motion": "P 81%"}, {"frequency_cm-1": 327, "symmetry": "B2", "allowed_in": "Raman and infrared", "gruneisen_parameter": 1.17, "slope_cm-1_per_GPa": 5.4, "kinetic_energy_and_motion": "P 81%, In 15%"}, {"frequency_cm-1": 342, "symmetry": "A1", "allowed_in": "Raman", "gruneisen_parameter": 1.15, "slope_cm-1_per_GPa": 5.6, "kinetic_energy_and_motion": "P 86%"}], "bulk_modulus_GPa": 70, "percent_change_of_axes_for_1_percent_of_volume": {"a": 0.31, "c": 0.38}}, "structure": {"cell": {"a": 4.082, "c": 11.261}, "sites": [["Cu", "1a", 0, 0, 0], ["In", "1d", 0, 0, 0.5], ["In", "2f", 0.5, 0.5, 0.2325], ["P", "2g", 0, 0.5, 0.3658], ["S", "2g", 0, 0.5, 0.8981]], "relaxed_in": "r²SCAN", "starting_structure": "a calculated one, made by putting other elements into a structure from the Materials Project or the Crystallography Open Database and relaxing it with the learned potential PET-OMat"}, "ground_state": {"method": "r²SCAN", "program": "dft", "energy_above_hull_meV_per_atom": 15, "magnetic_order": "none"}, "notes_on_the_results": {"notes": ["A separate calculation of its harmonic spectrum, by frozen waves, found no imaginary mode at its own wavevectors."]}, "run_times": {"this_property": ["r²SCAN relaxation in a fixed cell, 5 runs (8 atoms, 196 k-points): from 13 s (1 step) to 36 s (5 steps) on 4 vCPUs (AMD EPYC), summing to 1.8 min.", "r²SCAN DFPT Γ-point phonons with their ground state, 4 runs (8 atoms): from 30 s (196 k-points) to 90 s (800 k-points) on 16 vCPUs (AMD EPYC), summing to 4.8 min.", "Together these used 85 vCPU-minutes."]}}